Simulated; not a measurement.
{"formula": "U3Rh3Sb4", "space_group": "I-43d", "property": "Bader charges", "method": {"name": "r²SCAN, with Bader's analysis of the density", "program": "our DFT code", "known_error": "In our tests on over 100 crystals, our DFT code's and VASP's mean charges of an element differed by 0.01 e in the median, and by about 0.3 e at most, in perchlorates, where our DFT code's match a calculation with all the electrons."}, "notes": ["A Bader charge is not an oxidation state: in a salt it's usually smaller, and in an alloy it also counts how the atoms share the space.", "Our own script averages the atoms' charges, and gives any maximum of the density on a bond between two like atoms of a non-metal or metalloid to those atoms.", "Electrons between the atoms, as in an electride, count as an atom's unless the density has a maximum there.", "The values leave out spin–orbit coupling.", "The remaining notes are on the crystal's structure and ground state.", "A partly filled 5f shell has several states in r²SCAN, and a calculation can end in one that is up to 0.1 eV per atom above the lowest, with another gap and another ranking of the magnetic orders. In our tests, r²SCAN's volumes for metals with moments on uranium ran from 4% too small to 7% too large.", "DFT can miss strong correlation in the 5f bands of uranium, so the real states at the Fermi level may be quite different.", "r²SCAN can give a metal moments that are too large, or that the real one lacks, and can choose the wrong order."], "caution": "The crystal's structure or ground state is in some doubt; see the notes after the results.", "values": {"mean_charges_e": {"U": 1.55, "Rh": -1.05, "Sb": -0.38}, "mean_basin_volumes_Å3": {"U": 21.4, "Rh": 20.0, "Sb": 25.5}}, "structure": {"cell": {"a": 9.674}, "sites": [["U", "12a", 0.375, 0, 0.25], ["Rh", "12b", 0.875, 0, 0.25], ["Sb", "16c", 0.0817, 0.0817, 0.0817]], "relaxed_in": "r²SCAN", "starting_structure": "a calculated one from the Materials Project"}, "ground_state": {"method": "r²SCAN", "program": "our DFT code", "energy_above_hull_meV_per_atom": 0, "magnetic_order": "antiferromagnetic", "kind_of_order_is_decided_in_this_method": false}, "notes_on_the_results": {"notes": ["The remaining notes are on the crystal's structure and ground state.", "The ground state's moments on uranium are the spins alone, without the orbital moments that spin–orbit coupling brings. The real moments on uranium, and their order, may be quite different, and in many such metals they vanish.", "The magnetic order is undecided, since the lowest states are too close to rank with confidence.", "In its magnetic order, a distortion strains the crystal by up to 0.3% and shifts atoms by up to 0.02 Å, which is averaged out in the structure that is given."]}, "run_times": {"this_property": ["Our DFT code, r²SCAN single point with Bader charges, with its SCF unconverged (20 atoms, 6×6×6 k-mesh, spin-polarised): 11 min on 16 vCPUs (AMD EPYC).", "Our DFT code, r²SCAN single point with Bader charges (20 atoms, 6×6×6 k-mesh, spin-polarised): 15 min on 32 vCPUs (AMD EPYC).", "Together these used 11 vCPU-hours."]}}